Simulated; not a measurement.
{"material": "amorphous Hf₀.₇Ti₀.₃O₂ on GaN", "family": "amorphous insulators on GaN and silicon carbide", "design": {"channel": "GaN", "host": "Hf", "guest": "Ti", "share": 0.3, "nitrogen": 0}, "what": "one cell of amorphous Hf₀.₇Ti₀.₃O₂", "formula": "Hf23Ti10O66", "method": "Quenched from the melt with the learned potential PET-MAD, which also gave the vibrations, and relaxed with its cell in r²SCAN (our DFT code). The gap with vibrations is from one snapshot, so its difference from the gap at rest is noisy. A gap is at Γ. It passes over one filled level for every 20 anions, and up to as many empty ones that are spread over fewer than ten atoms. The optical permittivity is from r²SCAN in VASP.", "check_against_measurements": {"summary": "Barriers for holes were compared with 18 photoemission values from three groups, mostly of simple oxides on GaN. A change of insulator within one group's values was 0.63 eV off, against 1.03 eV for predicting no change, but among the metal oxides alone it was hardly better than predicting no change. Barriers for electrons failed the same check (1.6 eV off, no better than no change), and oxynitrides, the interface's own dipole and the other properties are unchecked.", "properties": {"barrier for holes": {"bar": "missed, with an error in a change of 0.63 eV, where 0.5 was allowed and predicting no change gives 1.03", "least_change_taken_as_resolved": "0.65 eV"}}, "failed": {"barrier for electrons": "an error in a change of 1.63 eV, against a bar of 0.50 and 1.60 for predicting no change"}}, "known_limit": "Against 12 measured cases on GaN and SiC, ten of this method's conduction edges were within about 0.8 eV, as often high as low. MgO's was about 3 eV too low, and that of an oxide of Al and Ti 1.5 eV too high. So a change in the barrier for electrons between insulators was no better than predicting none.", "caveats": ["By our own rule, a cell is partly crystallised if its cations' strongest Bragg peak is over half a perfect crystal's. Glassy ones have 0.15 to 0.4 of it, and some lie between.", "The hybrid's gaps of these glasses can miss those of real films by about 2 eV either way. Silica's is 9.9 eV against a measured 8.9 (Afanas'ev and Stesmans, 2000), and MgO's barriers on GaN are 2.3 eV for holes and 0.1 for electrons, against a measured 1.2 and 2.8 (Supardan and colleagues, 2019)."], "quench_ps": 13.8, "partly_crystallised": false, "density_g_cm3": 7.575, "optical_permittivity_zz": 4.416, "gap_ev": {"r2scan": 3.597, "hse06": 4.829, "dielectric_dependent_pbe0": 5.366, "dielectric_dependent_pbe0_with_vibrations": 5.174}, "cations": {"Hf": {"anions_around": 6.478, "median_bond_angstrom": 2.117}, "Ti": {"anions_around": 5.6, "median_bond_angstrom": 1.92}}, "largest_force_left_ev_angstrom": 0.054, "structure_from_learned_potential": {"lattice_angstrom": [[10.838, 0.0, 0.0], [0.0, 10.838, 0.0], [0.0, 0.0, 10.838]], "sites_fractional": [["Hf", 0.0894, 0.2078, 0.3433], ["O", 0.3029, 0.9943, 0.0012], ["O", 0.3726, 0.9689, 0.2308], ["O", 0.7846, 0.7848, 0.8824], ["Hf", 0.1586, 0.629, 0.8414], ["Hf", 0.0199, 0.4993, 0.3733], ["Ti", 0.7982, 0.0295, 0.6517], ["Hf", 0.1583, 0.3524, 0.621], ["O", 0.4208, 0.0799, 0.5129], ["O", 0.9389, 0.1086, 0.2817], ["O", 0.4671, 0.3201, 0.33], ["Hf", 0.4299, 0.9695, 0.8647], ["O", 0.9395, 0.9233, 0.656], ["O", 0.8193, 0.2532, 0.9812], ["O", 0.1386, 0.4903, 0.7299], ["Ti", 0.517, 0.4564, 0.6281], ["Hf", 0.7592, 0.946, 0.9632], ["O", 0.9893, 0.6425, 0.4681], ["Hf", 0.7665, 0.64, 0.1244], ["O", 0.7776, 0.6277, 0.6097], ["O", 0.0795, 0.6065, 0.0114], ["O", 0.0307, 0.2762, 0.7697], ["O", 0.1833, 0.1887, 0.5106], ["O", 0.5597, 0.4221, 0.7851], ["O", 0.3028, 0.2488, 0.9704], ["Hf", 0.4161, 0.2924, 0.8267], ["O", 0.5921, 0.0103, 0.3546], ["O", 0.4735, 0.8721, 0.6958], ["Ti", 0.8736, 0.2363, 0.8052], ["Hf", 0.5618, 0.915, 0.5351], ["Hf", 0.1195, 0.8871, 0.7156], ["O", 0.5381, 0.3136, 0.9781], ["O", 0.9993, 0.3318, 0.483], ["O", 0.1852, 0.7486, 0.3288], ["Hf", 0.8913, 0.9338, 0.2234], ["Hf", 0.8026, 0.3274, 0.5062], ["O", 0.6372, 0.7632, 0.4551], ["Hf", 0.4394, 0.6438, 0.0334], ["O", 0.4805, 0.1324, 0.7885], ["O", 0.6228, 0.5742, 0.0126], ["Hf", 0.3178, 0.4448, 0.3095], ["O", 0.2355, 0.277, 0.2493], ["O", 0.46, 0.7818, 0.9062], ["O", 0.2795, 0.9895, 0.7484], ["O", 0.1207, 0.1355, 0.0607], ["Ti", 0.1426, 0.215, 0.9033], ["Hf", 0.5516, 0.9655, 0.1801], ["O", 0.9737, 0.3403, 0.2258], ["O", 0.6843, 0.3577, 0.155], ["O", 0.1742, 0.0507, 0.2911], ["O", 0.7606, 0.8262, 0.1244], ["O", 0.1539, 0.8197, 0.8926], ["Ti", 0.1366, 0.6938, 0.176], ["O", 0.2558, 0.7358, 0.6993], ["O", 0.5147, 0.7697, 0.18], ["Ti", 0.4129, 0.714, 0.7464], ["Hf", 0.8449, 0.7561, 0.7129], ["O", 0.8503, 0.4995, 0.0185], ["O", 0.075, 0.3575, 0.983], ["O", 0.7126, 0.8788, 0.6486], ["O", 0.3712, 0.3803, 0.6414], ["O", 0.7901, 0.373, 0.7751], ["O", 0.1518, 0.5178, 0.2255], ["O", 0.1935, 0.9513, 0.5435], ["O", 0.8604, 0.1895, 0.6271], ["O", 0.6802, 0.6207, 0.2826], ["Hf", 0.8066, 0.6683, 0.4302], ["O", 0.196, 0.4453, 0.4529], ["Hf", 0.5633, 0.1845, 0.4243], ["Hf", 0.2634, 0.9013, 0.3741], ["O", 0.5761, 0.9795, 0.9899], ["Hf", 0.6981, 0.4082, 0.9383], ["O", 0.282, 0.7084, 0.1043], ["Hf", 0.8205, 0.2245, 0.1758], ["O", 0.0213, 0.7167, 0.7398], ["O", 0.9332, 0.6067, 0.2183], ["O", 0.4237, 0.8266, 0.4283], ["Ti", 0.5243, 0.7008, 0.3426], ["O", 0.6553, 0.0837, 0.5638], ["O", 0.8293, 0.4764, 0.4092], ["Ti", 0.2848, 0.0906, 0.611], ["O", 0.3468, 0.5853, 0.8749], ["O", 0.7842, 0.0688, 0.8154], ["O", 0.2477, 0.2246, 0.7417], ["O", 0.7363, 0.056, 0.1562], ["O", 0.9218, 0.99, 0.0284], ["O", 0.0756, 0.0489, 0.8409], ["O", 0.859, 0.8392, 0.3688], ["Hf", 0.1053, 0.9551, 0.002], ["O", 0.6172, 0.3422, 0.5403], ["O", 0.4837, 0.1579, 0.1596], ["Hf", 0.2936, 0.1229, 0.146], ["O", 0.7397, 0.2328, 0.3619], ["O", 0.049, 0.8458, 0.1526], ["Ti", 0.5204, 0.3292, 0.1491], ["O", 0.4337, 0.5701, 0.3826], ["O", 0.4164, 0.4716, 0.1399], ["Ti", 0.0109, 0.4657, 0.0838], ["O", 0.5003, 0.6219, 0.6397]]}, "structure_after_r2scan": {"lattice_angstrom": [[10.997, 0.232, -0.059], [0.232, 11.011, 0.106], [-0.059, 0.106, 10.217]], "sites_fractional": [["Hf", 0.0889, 0.2031, 0.3369], ["O", 0.2644, 0.0696, 0.9638], ["O", 0.3497, 0.9518, 0.1673], ["O", 0.7869, 0.7758, 0.9272], ["Hf", 0.1743, 0.6314, 0.8499], ["Hf", 0.0131, 0.4904, 0.3759], ["Ti", 0.7944, 0.025, 0.6594], ["Hf", 0.1691, 0.3553, 0.6343], ["O", 0.4372, 0.076, 0.492], ["O", 0.9377, 0.1055, 0.2954], ["O", 0.4604, 0.3282, 0.3219], ["Hf", 0.3969, 0.9786, 0.8496], ["O", 0.9368, 0.9173, 0.6681], ["O", 0.8348, 0.2735, 0.9744], ["O", 0.147, 0.4938, 0.7459], ["Ti", 0.5034, 0.4563, 0.598], ["Hf", 0.7414, 0.957, 0.9822], ["O", 0.9915, 0.641, 0.4599], ["Hf", 0.7611, 0.6557, 0.0986], ["O", 0.7938, 0.6383, 0.6295], ["O", 0.0526, 0.6201, 0.0053], ["O", 0.0356, 0.2881, 0.7654], ["O", 0.1834, 0.1889, 0.5269], ["O", 0.5608, 0.4168, 0.7685], ["O", 0.3654, 0.274, 0.0306], ["Hf", 0.4335, 0.2914, 0.8327], ["O", 0.6409, 0.9928, 0.3458], ["O", 0.4517, 0.8808, 0.6742], ["Ti", 0.8946, 0.2189, 0.8077], ["Hf", 0.571, 0.9163, 0.5322], ["Hf", 0.1197, 0.8708, 0.6899], ["O", 0.5748, 0.2929, 0.9674], ["O", 0.0037, 0.3249, 0.4814], ["O", 0.2651, 0.6765, 0.2964], ["Hf", 0.828, 0.9631, 0.2679], ["Hf", 0.8025, 0.3243, 0.5307], ["O", 0.6313, 0.7501, 0.4652], ["Hf", 0.4469, 0.6376, 0.0192], ["O", 0.4734, 0.1252, 0.788], ["O", 0.623, 0.5752, 0.9892], ["Hf", 0.3103, 0.461, 0.314], ["O", 0.2344, 0.2918, 0.2676], ["O", 0.44, 0.7918, 0.8978], ["O", 0.2484, 0.007, 0.7087], ["O", 0.1188, 0.1422, 0.1226], ["Ti", 0.1397, 0.2234, 0.9178], ["Hf", 0.5343, 0.9377, 0.1889], ["O", 0.9636, 0.3475, 0.2208], ["O", 0.6729, 0.3655, 0.1579], ["O", 0.2241, 0.0578, 0.3368], ["O", 0.7125, 0.846, 0.1547], ["O", 0.1426, 0.866, 0.8899], ["Ti", 0.1453, 0.6782, 0.1553], ["O", 0.2518, 0.7324, 0.6954], ["O", 0.4963, 0.7465, 0.1701], ["Ti", 0.4149, 0.715, 0.7337], ["Hf", 0.8509, 0.7581, 0.7416], ["O", 0.8445, 0.5097, 0.9934], ["O", 0.0954, 0.3677, 0.9946], ["O", 0.7084, 0.8778, 0.6749], ["O", 0.3699, 0.3721, 0.6314], ["O", 0.7926, 0.3541, 0.7381], ["O", 0.1331, 0.5121, 0.2154], ["O", 0.1939, 0.8988, 0.5021], ["O", 0.8787, 0.1653, 0.6245], ["O", 0.6774, 0.6232, 0.2752], ["Hf", 0.8075, 0.6651, 0.4352], ["O", 0.1909, 0.4586, 0.4623], ["Hf", 0.5681, 0.1846, 0.4047], ["Hf", 0.2638, 0.8619, 0.3216], ["O", 0.5546, 0.9726, 0.9926], ["Hf", 0.7022, 0.4092, 0.9105], ["O", 0.2626, 0.6788, 0.0379], ["Hf", 0.8136, 0.2449, 0.1782], ["O", 0.0286, 0.7156, 0.75], ["O", 0.9103, 0.6054, 0.2117], ["O", 0.444, 0.8479, 0.3829], ["Ti", 0.529, 0.6808, 0.3457], ["O", 0.6582, 0.0813, 0.5656], ["O", 0.8271, 0.4752, 0.4312], ["Ti", 0.2766, 0.0524, 0.5325], ["O", 0.3684, 0.5781, 0.8494], ["O", 0.7839, 0.0701, 0.8312], ["O", 0.2534, 0.2617, 0.7962], ["O", 0.7368, 0.0872, 0.1268], ["O", 0.9141, 0.9399, 0.0794], ["O", 0.0196, 0.1043, 0.8954], ["O", 0.8544, 0.84, 0.3999], ["Hf", 0.0865, 0.9746, 0.0301], ["O", 0.612, 0.3379, 0.5301], ["O", 0.4942, 0.1371, 0.2133], ["Hf", 0.3067, 0.1402, 0.1553], ["O", 0.7447, 0.228, 0.3681], ["O", 0.1221, 0.8471, 0.1872], ["Ti", 0.5075, 0.3322, 0.1393], ["O", 0.4539, 0.546, 0.4164], ["O", 0.4205, 0.4856, 0.1394], ["Ti", 0.9959, 0.473, 0.0765], ["O", 0.5142, 0.6207, 0.6424]]}, "run_times": ["r²SCAN and HSE06 on the channel's crystal in our DFT code (4 atoms): 11 s on 16 vCPUs (Intel Xeon).", "melt, quench and vibrations of the glass with PET-MAD, 6 runs (99 atoms): 1,071 to 1,687 s each on 4 vCPUs (AMD EPYC, Intel Xeon).", "r²SCAN relaxation of the glass in our DFT code, 6 runs (99 atoms): 210 to 593 s each on 16 vCPUs (AMD EPYC).", "levels of the glass in our DFT code, once with HSE06 and twice with dielectric-dependent PBE0, 6 runs (99 atoms): 359 to 707 s each on 16 vCPUs (AMD EPYC, Intel Xeon).", "melt and quench of the insulator on the channel with PET-MAD, 10 runs (285 atoms): 760 to 2,083 s each on 16 vCPUs (AMD EPYC, Intel Xeon).", "r²SCAN relaxation of the stack in our DFT code, 10 runs (375 atoms): 418 to 1,786 s each on 16 vCPUs (AMD EPYC, Intel Xeon)."]}